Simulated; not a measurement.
{"formula": "Sr2CoTiO6", "space_group": "Fm-3m", "property": "orbital make-up of the electronic states", "method": {"name": "r²SCAN+U (U = 2.3 eV on Co and 1.4 eV on Ti), with Löwdin's projections of the states", "program": "our DFT code", "known_error": "In our tests on eleven compounds of Cr to Ni, VASP's U, which acts on other orbitals than our DFT code's, gave the d states 1 to 9 points more of the valence edge, in one made the lowest empty state another band's, and moved the d states' centre up by up to 0.4 eV and the anion's p down by up to 0.6 in the five where those were compared, while another choice of orbitals often changes a share by 10 to 60% of itself."}, "notes": ["Our DFT code projects the states on free atoms' orbitals, made orthogonal by Löwdin's method, and our own script averages over energy, so counts and shares are approximate.", "A shell's centre is the mean energy of the middle 80% of its filled states, over all its element's atoms, and its marks are the means around their 10% and 90% points. Its count includes its share of the bonds, so a formally empty shell has one too.", "What a shell has below the lowest energy that is counted, as in the 2s bands of N, O and F, is left out, so its count can be short.", "Energies are from the valence-band top, and states are counted down to −12 eV. A shell may have gaps between its marks, so its centre is a mean and needn't be a level. Weight in a distant band can pull a mark far out, and the centre too.", "The U lowers the filled states of the shell that it acts on and raises the empty ones, so these figures depend on its size.", "The shares of the highest filled and the lowest empty state are means over any states that are degenerate with them. Those within 0.3 eV can differ, since a flatter band nearby can outweigh that state.", "The rest of the states lies in shells that aren't named, such as most elements' outer s, or in no orbital, as between the atoms. Most metals' empty p shells aren't projected on, so their neighbours' counts and shares take in part of that weight.", "The empty d shell of Sr is projected on for the shares, and not for the counts.", "The d shell of Sr is wide enough to take in part of the neighbours' states, so its weight in the filled states can be too high.", "The remaining notes are on the crystal's structure and ground state.", "In our tests on oxides, the gap in r²SCAN with a U missed measured ones by 0.5 eV on average, and was about as often too wide as too narrow.", "r²SCAN+U can choose the wrong magnetic order, or give one to a crystal that really has none."], "caution": "The crystal's structure or ground state is in some doubt; see the notes after the results.", "structure": {"cell": {"a": 7.657}, "sites": [["Sr", "8c", 0.25, 0.25, 0.25], ["Co", "4a", 0, 0, 0], ["Ti", "4b", 0.5, 0.5, 0.5], ["O", "24e", 0.2455, 0, 0]], "relaxed_in": "r²SCAN+U (U = 2.3 eV on Co and 1.4 eV on Ti)", "starting_structure": "a calculated one from the Alexandria database"}, "values": {"filled_shells": {"Co 3d": {"electrons_per_atom": 6.9, "centre_eV": -4.02, "lower_mark_eV": -5.7, "upper_mark_eV": -0.9}, "Ti 3d": {"electrons_per_atom": 2.0, "centre_eV": -3.46, "lower_mark_eV": -5.2, "upper_mark_eV": -1.8}, "O 2p": {"electrons_per_atom": 5.1, "centre_eV": -2.43, "lower_mark_eV": -5.0, "upper_mark_eV": -0.6}}, "shares_within_0.3_eV_of_the_valence_band_top_percent": {"O 2p": 97, "Sr 4d": 1, "the rest": 1}, "shares_within_0.3_eV_of_the_conduction_band_bottom_percent": {"Co 3d": 68, "O 2p": 20, "Ti 3d": 8, "Sr 4d": 1, "the rest": 3}, "shares_of_the_highest_filled_state_percent": {"O 2p": 99, "the rest": 1}, "shares_of_the_lowest_empty_state_percent": {"Co 3d": 75, "O 2p": 13, "Ti 3d": 9, "Sr 4d": 2, "the rest": 1}}, "ground_state": {"method": "r²SCAN+U", "program": "our DFT code", "energy_above_hull_meV_per_atom": 39, "magnetic_order": "antiferromagnetic"}, "notes_on_the_results": {"notes": ["The remaining notes are on the crystal's structure and ground state.", "The electrons with a U may settle in several states, and this is the lowest that a search found in this cell."]}, "run_times": {"this_property": ["Our DFT code, r²SCAN+U single point with density of states, 2 runs (20 atoms, 7×7×7 k-mesh, 13×13×13 k-mesh for the density of states, spin-polarised): 1.9 to 3.3 min each on 16 vCPUs (AMD EPYC).", "Of these, the runs added for the analysis of the shells (methods run: r²SCAN+U) used 31 vCPU-minutes.", "Of these, the runs added for the analysis of the band edges (methods run: r²SCAN+U) used 53 vCPU-minutes.", "A calculation may also rest on runs that weren't added for it."]}}